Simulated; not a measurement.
{"formula": "Cu4AgAu3", "space_group": "I4/mmm", "property": "Bader charges", "method": {"name": "r²SCAN, with Bader's analysis of the density", "program": "our DFT code", "known_error": "In our tests on over 100 crystals, our DFT code's and VASP's mean charges of an element differed by 0.01 e in the median, and by about 0.3 e at most, in perchlorates, where our DFT code's match a calculation with all the electrons."}, "notes": ["Sites are numbered by element in the order of the structure's list, and are given only where an element's atoms differ by 0.05 e or more.", "A Bader charge is not an oxidation state: in a salt it's usually smaller, and in an alloy it also counts how the atoms share the space.", "Our own script averages the atoms' charges, and gives any maximum of the density on a bond between two like atoms of a non-metal or metalloid to those atoms.", "Electrons between the atoms, as in an electride, count as an atom's unless the density has a maximum there.", "The values leave out spin–orbit coupling."], "values": {"mean_charges_e": {"Cu": 0.31, "Ag": 0.02, "Au": -0.41}, "charges_of_unlike_sites_e": {"Au1": -0.51, "Au2": -0.37}, "mean_basin_volumes_Å3": {"Cu": 11.3, "Ag": 15.6, "Au": 18.3}}, "structure": {"cell": {"a": 4.045, "c": 14.166}, "sites": [["Cu", "8g", 0, 0.5, 0.1251], ["Ag", "2a", 0, 0, 0], ["Au", "2b", 0, 0, 0.5], ["Au", "4e", 0, 0, 0.2497]], "relaxed_in": "r²SCAN", "starting_structure": "a calculated one from the Alexandria database"}, "ground_state": {"method": "r²SCAN", "program": "our DFT code", "energy_above_hull_meV_per_atom": 32, "magnetic_order": "none"}, "run_times": {"this_property": ["Our DFT code, r²SCAN single point with Bader charges (8 atoms, 800 k-points): 28 s on 4 vCPUs (AMD EPYC)."]}}